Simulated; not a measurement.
{"formula": "LaNiO2", "space_group": "P4/mmm", "property": "the elastic constants, and the bulk, shear and Young's moduli, in a hybrid", "method": {"name": "small strains in a hybrid, starting from the crystal as relaxed in r²SCANh", "program": "dft", "run_in": "r²SCANh", "in_general": "The crystal is strained slightly along each independent direction, in the hybrid that relaxed it and its own magnetic order. Each cell's atoms are relaxed on a coarse k-mesh, and r²SCAN's change of stress on a fine one corrects for that, except in a magnetic or correlated insulator, or where a strain nearly closes r²SCAN's gap. The moduli are Hill's means at 0 K. The DFT code relaxes the crystal and each strained cell's atoms, and gives the stresses. Our own scripts combine them and fit the constants.", "caveats": ["Those differ slightly, which adds to the error of any difference between the runs, and can by itself fail a check."]}, "caution": "Some of these results are doubtful; see the notes after them.", "values": {"bulk_modulus_in_GPa": 162, "shear_modulus_in_GPa": 77, "Young's_modulus_in_GPa": 199}, "structure": {"cell": {"a": 3.96, "c": 3.345}, "sites": [["La", "1a", 0, 0, 0], ["Ni", "1d", 0.5, 0.5, 0.5], ["O", "2e", 0, 0.5, 0.5]], "relaxed_in": "r²SCANh", "starting_structure": "a calculated one from the Materials Project"}, "notes_on_the_results": {"notes": ["The DFT code strained the relaxed crystal in r²SCANh. Its largest moment is 1.18 μB. Its stresses are corrected for a coarse k-mesh by runs of r²SCAN. r²SCAN has next to no gap there, so a second coarse mesh checks that correction. With unscreened exchange a metal's shear constants may be further off.", "Elastic constants in GPa (atoms relaxed under strains of about 2%, x along a and y in the plane of a and b): C₁₁ = 333, C₁₂ = 143, C₁₃ = 65.6, C₃₃ = 267, C₄₄ = 48.7, C₆₆ = 96.6.", "A polycrystal, by Hill's mean: bulk modulus 162 GPa, shear modulus 77.0 GPa, Young's modulus 199 GPa, Poisson's ratio 0.29.", "With 250 k-points on the coarse mesh in place of 128, the bulk and shear moduli are 162 and 77.1 GPa, and single strains' stiffnesses move by up to 1%.", "Held at r²SCANh's lattice and not its own, and with its atoms relaxed, r²SCAN gives a bulk modulus of 160 GPa and a shear modulus of 73.4 GPa."], "on_the_method": {"caveats": ["The DFT code strained the relaxed crystal in r²SCANh. Its largest moment is 1.18 μB. Its stresses are corrected for a coarse k-mesh by runs of r²SCAN.", "r²SCAN has next to no gap there, so a second coarse mesh checks that correction. With unscreened exchange a metal's shear constants may be further off.", "With 250 k-points on the coarse mesh in place of 128, the bulk and shear moduli are 162 and 77.1 GPa, and single strains' stiffnesses move by up to 1%.", "Its ground state is ferrimagnetic by opposed spins, unequal in size or number, on sites that are all alike in the starting structure."]}}, "run_times": {"this_calculation": ["r²SCAN relaxation in a fixed cell for the elastic constants, 5 runs (8 atoms, 2,880 k-points, spin-polarised, 3 steps): 82 s to 7.0 min each on 16 vCPUs, summing to 23 min.", "r²SCANh relaxation in a fixed cell for the elastic constants, 5 runs (8 atoms, 128 k-points, spin-polarised): from 2.8 min to 15 min (both of those: 3 steps) on 16 vCPUs, summing to 39 min.", "r²SCAN single point for the elastic constants, 9 runs (8 atoms, spin-polarised): from 11 s (128 k-points) to 25 s (250 k-points) on 4 vCPUs (Intel Xeon), summing to 2.6 min.", "r²SCAN single point for the elastic constants, 5 runs (8 atoms, 2,880 k-points, spin-polarised): 42 s to 4.7 min each on 16 vCPUs, summing to 14 min.", "r²SCANh single point for the elastic constants, 4 runs (8 atoms, 250 k-points, spin-polarised): 2.3 to 7.7 min each on 16 vCPUs, summing to 18 min.", "Together these used 25 vCPU-hours."]}}